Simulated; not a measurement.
{"series": "Core levels of the products of the adsorption of the compounds MCl4 on bare Rh(111)", "what_changes": "the central atom M", "about": "These values are gathered from the members' own records, and the series may have further members that aren't given here. A pair of members is compared in the methods that have both. The methods disagree on it if two put it in opposite orders, each by more than any stated margin, and it's otherwise too close to tell if one is within that margin. Signs are counted likewise. A percentage is null where the mean size is within the margin. Agreement between methods doesn't show that they're right.", "quantities": [{"quantity": "shift of the named atom's line from the free molecule's, in eV", "methods_and_checks": ["Plane-wave PAW DFT in VASP 6.6.1, as the difference of total energies with and without a core hole, corrected on a surface for the hole's periodic images. Each functional takes the same structure, which r²SCAN+rVV10 in our DFT code relaxed, mostly from a learned potential's proposal. Each element's binding energies are tied to one measured line, so the functionals' agreement on their size shows little, and it's their changes between members that test them. The runs have a frozen core, and on our test molecules r²SCAN's 2p shifts of Al, Si, P and S were on average 6 to 7% larger than all-electron PySCF's, by up to 0.6 eV, and some metals' were off by as large a share or more. A small shift whose initial- and final-state parts nearly cancel can be off by a larger one. A member with unlike atoms of an element gives the sort that its note names. Unless the quantity names an element, that atom can be of another element from one member to the next, as the one that binds comes first. Outside metals each face has its own zero, its vacuum level, so a change of binding energy between faces includes that of their potentials, and spectra wouldn't show it as it stands. Members can differ in their site and coverage, and their own records have the known errors."], "members": [{"member": "SiCl4", "note": "2p3/2 of Si in Cl3Si, bonded to 3 Cl, and to Rh of the surface; counted from free SiCl4's Si bonded to 4 Cl; its sort is unchecked against measurements", "r²SCAN": -3.62, "RPBE": -3.58, "PBEsol": -3.32}, {"member": "GeCl4", "note": "3d5/2 of Ge, bonded to 3 Rh of the surface; counted from free GeCl4's Ge bonded to 4 Cl; its sort is unchecked against measurements", "r²SCAN": -5.83, "RPBE": -5.62, "PBEsol": -5.32}], "agreement": {"margin": 0.1, "all methods": {"on_each_member's_sign": {"agree": 2, "disagree": 0}, "on_each_pair's_order": {"agree": 1, "disagree": 0}}, "RPBE against r²SCAN": {"on_each_member's_sign": {"agree": 2, "disagree": 0}, "on_each_pair's_order": {"agree": 1, "disagree": 0}, "mean_difference": 0.125, "mean_absolute_difference_as_percent_of_the_mean_size": 2.6, "mean_absolute_difference_in_changes_between_members_as_percent_of_their_mean_size": 7.7}, "PBEsol against r²SCAN": {"on_each_member's_sign": {"agree": 2, "disagree": 0}, "on_each_pair's_order": {"agree": 1, "disagree": 0}, "mean_difference": 0.405, "mean_absolute_difference_as_percent_of_the_mean_size": 8.6, "mean_absolute_difference_in_changes_between_members_as_percent_of_their_mean_size": 9.5}}}, {"quantity": "Cl 2p3/2 binding energy from the Fermi level, in eV", "methods_and_checks": ["Plane-wave PAW DFT in VASP 6.6.1, as the difference of total energies with and without a core hole, corrected on a surface for the hole's periodic images. Each functional takes the same structure, which r²SCAN+rVV10 in our DFT code relaxed, mostly from a learned potential's proposal. Each element's binding energies are tied to one measured line, so the functionals' agreement on their size shows little, and it's their changes between members that test them. The runs have a frozen core, and on our test molecules r²SCAN's 2p shifts of Al, Si, P and S were on average 6 to 7% larger than all-electron PySCF's, by up to 0.6 eV, and some metals' were off by as large a share or more. A small shift whose initial- and final-state parts nearly cancel can be off by a larger one. A member with unlike atoms of an element gives the sort that its note names. Unless the quantity names an element, that atom can be of another element from one member to the next, as the one that binds comes first. Outside metals each face has its own zero, its vacuum level, so a change of binding energy between faces includes that of their potentials, and spectra wouldn't show it as it stands. Members can differ in their site and coverage, and their own records have the known errors."], "members": [{"member": "SiCl4", "note": "2p3/2 of Cl, bonded to 3 Rh of the surface; its sort is unchecked against measurements", "r²SCAN": 198.63, "RPBE": 198.71, "PBEsol": 198.77}, {"member": "GeCl4", "note": "2p3/2 of Cl, bonded to 3 Rh of the surface; its sort is unchecked against measurements", "r²SCAN": 198.59, "RPBE": 198.67, "PBEsol": 198.73}], "agreement": {"margin": 0.1, "all methods": {"on_each_member's_sign": {"agree": 2, "disagree": 0}, "on_each_pair's_order": {"agree": 0, "disagree": 0, "too_close_to_tell": 1}}, "RPBE against r²SCAN": {"on_each_member's_sign": {"agree": 2, "disagree": 0}, "on_each_pair's_order": {"agree": 0, "disagree": 0, "too_close_to_tell": 1}, "mean_difference": 0.08, "mean_absolute_difference_as_percent_of_the_mean_size": 0.0, "mean_absolute_difference_in_changes_between_members_as_percent_of_their_mean_size": null}, "PBEsol against r²SCAN": {"on_each_member's_sign": {"agree": 2, "disagree": 0}, "on_each_pair's_order": {"agree": 0, "disagree": 0, "too_close_to_tell": 1}, "mean_difference": 0.14, "mean_absolute_difference_as_percent_of_the_mean_size": 0.1, "mean_absolute_difference_in_changes_between_members_as_percent_of_their_mean_size": null}}}, {"quantity": "shift from the substrate's own line, of a surface atom that the species has changed, in eV", "methods_and_checks": ["Plane-wave PAW DFT in VASP 6.6.1, as the difference of total energies with and without a core hole, corrected on a surface for the hole's periodic images. Each functional takes the same structure, which r²SCAN+rVV10 in our DFT code relaxed, mostly from a learned potential's proposal. Each element's binding energies are tied to one measured line, so the functionals' agreement on their size shows little, and it's their changes between members that test them. The runs have a frozen core, and on our test molecules r²SCAN's 2p shifts of Al, Si, P and S were on average 6 to 7% larger than all-electron PySCF's, by up to 0.6 eV, and some metals' were off by as large a share or more. A small shift whose initial- and final-state parts nearly cancel can be off by a larger one. A member with unlike atoms of an element gives the sort that its note names. Unless the quantity names an element, that atom can be of another element from one member to the next, as the one that binds comes first. Outside metals each face has its own zero, its vacuum level, so a change of binding energy between faces includes that of their potentials, and spectra wouldn't show it as it stands. Members can differ in their site and coverage, and their own records have the known errors."], "members": [{"member": "SiCl4", "note": "3d5/2 of surface Rh bonded to 9 Rh, and to Si of the species; its sort is unchecked against measurements", "r²SCAN": 0.01, "RPBE": -0.04, "PBEsol": -0.08}, {"member": "GeCl4", "note": "3d5/2 of surface Rh bonded to 9 Rh, and to Ge of the species; its sort is unchecked against measurements", "r²SCAN": -0.34, "RPBE": -0.36, "PBEsol": -0.37}], "agreement": {"margin": 0.1, "all methods": {"on_each_member's_sign": {"agree": 1, "disagree": 0, "too_close_to_tell": 1}, "on_each_pair's_order": {"agree": 1, "disagree": 0}}, "RPBE against r²SCAN": {"on_each_member's_sign": {"agree": 1, "disagree": 0, "too_close_to_tell": 1}, "on_each_pair's_order": {"agree": 1, "disagree": 0}, "mean_difference": -0.035, "mean_absolute_difference_as_percent_of_the_mean_size": 20.0, "mean_absolute_difference_in_changes_between_members_as_percent_of_their_mean_size": 8.6}, "PBEsol against r²SCAN": {"on_each_member's_sign": {"agree": 1, "disagree": 0, "too_close_to_tell": 1}, "on_each_pair's_order": {"agree": 1, "disagree": 0}, "mean_difference": -0.06, "mean_absolute_difference_as_percent_of_the_mean_size": 34.3, "mean_absolute_difference_in_changes_between_members_as_percent_of_their_mean_size": 17.1}}}]}